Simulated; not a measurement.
{"formula": "ZnS", "space_group": "F-43m", "property": "relaxed structure and ground state", "method": {"name": "B3LYP", "program": "dft", "in_general": "The crystal is relaxed with density functional theory in a plane-wave PAW code, using B3LYP, a hybrid functional that was fitted to molecules, with a fifth of exact exchange, with spin. DFT starts from a learned potential's guess (PET-MAD or PET-OMat) where that lies near the starting structure, and from the starting structure too where the guess goes far. A few collinear magnetic orders are tried wherever a moment survives, and the relaxation keeps the starting symmetry unless such an order lowers it. All this is at 0 K, for perfectly ordered crystals, without zero-point energy, spin–orbit coupling, a Hubbard U or long-range dispersion forces. Here r²SCAN relaxes each crystal first and searches its magnetic orders. B3LYP then relaxes it again on a coarser k-mesh, and its energy is corrected to the usual mesh by the change that r²SCAN shows between the two. In HSE06, where we tested it, that leaves an error of about 2 meV per atom in an insulator, and up to 20 in a metal. Where both functionals give a crystal no moments and a gap of over 0.15 eV, and r²SCAN shows that the coarser mesh displaces its structure, that is corrected in the same way."}, "structure": {"cell": {"a": 5.496}, "sites": [["Zn", "4a", 0, 0, 0], ["S", "4c", 0.25, 0.25, 0.25]], "relaxed_in": "B3LYP", "starting_structure": "a measured one from the Crystallography Open Database", "before_relaxation": {"space_group": "F-43m", "cell": {"a": 5.409}, "sites": [["Zn", "4a", 0, 0, 0], ["S", "4c", 0.25, 0.25, 0.25]]}}, "values": {"volume_Å3_per_atom": 20.75, "density_g_per_cm3": 3.9, "formation_energy_eV_per_atom": -1.023, "band_gap_eV": 3.35, "least_direct_gap_eV": 3.35, "magnetic_order": "none"}, "measured": ["Measured at an unlisted temperature: a = 5.409 Å (Skinner, American Mineralogist 46, 1399, 1961; COD 9000107). The relaxed volume is 4.9% larger."], "notes_on_the_results": {"notes": ["Relaxed ZnS: space group F-43m, 2 atoms in the primitive cell, 20.75 Å³ per atom, 3.90 g/cm³", "Neighbours: Zn has 4 S at 2.38 Å [ZnS₄ tetrahedron]. S has 4 Zn at 2.38 Å. The shortest Zn–Zn distance is 3.89 Å.", "Formation energy: −1.023 eV per atom, from hcp Zn (space group P6_3/mmc) and orthorhombic S₈ (space group Fddd).", "Magnetism: no moments.", "r²SCAN had relaxed the crystal to 19.57 Å³ per atom.", "Band gap (B3LYP): 3.35 eV, direct, at Γ. On this structure r²SCAN's gap is 2.43 eV, and direct."]}, "run_times": {"this_calculation": ["r²SCAN single point, 4 runs (2 atoms): from 2 s (6×6×6 k-mesh, spin-polarised) to 5 s (1,024 k-points) on 4 vCPUs (Intel Xeon), summing to 11 s.", "r²SCAN relaxation (2 atoms, 6×6×6 k-mesh, 4 steps): 3 s on 4 vCPUs (Intel Xeon).", "B3LYP relaxation (2 atoms, 5×5×5 k-mesh, 5 steps): 48 s on 16 vCPUs (Intel Xeon).", "r²SCAN single point with band energies, 2 runs (2 atoms, 6×6×6 k-mesh): 2 s (bands at 2 k-points) and 3 s (bands at 68 k-points) on 4 vCPUs (Intel Xeon).", "B3LYP single point (2 atoms, 6×6×6 k-mesh): 3 s on 16 vCPUs (Intel Xeon).", "Together these used 15 vCPU-minutes."]}}